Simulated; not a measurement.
{"formula": "CrMnRu2", "space_group": "Amm2", "property": "magnetocrystalline anisotropy and orbital moments", "method": {"name": "r²SCAN with spin–orbit coupling, in the projected form, by second variation, summed by tetrahedra, without the spins' canting", "program": "dft", "known_error": "On 20 ferromagnetic metals in our tests, given their measured structures and orders, it had the measured easy direction for 16 and the anisotropy constant within a factor of two for 10, but another order can reverse its sign. r²SCAN has no unique form for spins that can tilt. On 60 random magnets with small cells, in the DFT code but with smearing, older PAW data and coarser k-meshes, the spin–orbit part in its multicollinear form, which we trust less, differed from the projected form's by a median of 21%, and had the other sign for 6."}, "notes": ["In the calculated order, spins are opposed in all of the Cr–Mn pairs at 2.41 Å and in all of the Cr–Cr pairs at 2.66 Å. The real crystal's pattern can be another.", "The anisotropy is for 0 K, and includes the dipolar energy. We haven't tested the orbital moments against measurements.", "An element's sites are numbered as they come in the structure.", "The remaining notes are on the crystal's structure and ground state.", "r²SCAN puts the magnetic metals Cr, Fe and Co too low in energy beside many of their compounds, so one that has been made can seem unstable, most of all where that element is among its competing phases.", "r²SCAN can give a metal moments that are too large, or that the real one lacks, and can choose the wrong order."], "caution": "The crystal's structure or ground state is in some doubt; see the notes after the results.", "structure": {"cell": {"a": 4.063, "b": 2.662, "c": 9.849}, "sites": [["Cr", "2a", 0, 0, 0], ["Mn", "2b", 0.5, 0, 0.131], ["Ru", "2a", 0, 0, 0.7468], ["Ru", "2b", 0.5, 0, 0.3832]], "relaxed_in": "r²SCAN", "starting_structure": "a calculated one from the Alexandria database"}, "values": {"anisotropy_constant_MJ_per_m3": 2.53, "anisotropy_energy_meV_per_magnetic_atom": 0.42, "easy_axis": "[0 1 −0.06]", "hard_axis": "[0 0.81 1]", "direction_is_clear_of_the_k_point_error": true, "orbital_moments_μB": {"spins along [0 1 −0.06]": {"Cr": 0.008, "Mn": 0.03, "Ru1": 0.017, "Ru2": 0.027}, "spins along a": {"Cr": 0.001, "Mn": 0.02, "Ru1": 0.013, "Ru2": 0.021}}}, "ground_state": {"method": "r²SCAN", "program": "dft", "energy_above_hull_meV_per_atom": 141, "magnetic_order": "antiferromagnetic"}, "notes_on_the_results": {"notes": ["Spin–orbit coupling is added to the collinear state by second variation. In r²SCAN the spin moments within atomic spheres are Cr ±2.50, Mn ±3.16, Ru1 ±0.19, Ru2 ±0.25 μB. The magnetic atoms are taken to be those of Cr and Mn.", "The easiest direction is [0 1 −0.06]. Spins along a cost 0.42 meV per magnetic atom more, and along [0 0.81 1], the hardest, 0.71. The barrier between the first two is K = 2.53 MJ/m³, to within about 0.04 from the k-points and how they are summed. The order has less symmetry than the crystal, and this is for the domain whose spins are reversed by the shortest step along [0 1 −1] and kept by that along [011].", "In meV per magnetic atom, the energy along a less that along [0 1 −0.06] is made of +0.42 from spin–orbit coupling in second variation with smearing, +0.00 from removing the smearing and +0.00 from the dipolar fields between the atoms (without a sample's shape). Half the change in each element's spin–orbit energy is Cr −0.02, Mn −0.01, Ru +0.44. That splits what two elements cause together equally between them, and would add up to the first part if second order were exact.", "Orbital moments are means over a site's atoms, projected on orthogonalised (Löwdin) atomic orbitals, in second variation, and positive where parallel to the atom's spin.", "The dipolar part is summed over the spin density of the run without spin–orbit coupling. It leaves out each atom's field on itself, taking an atom to be all the points that lie nearest to it.", "In its projected form, r²SCAN sees the spin density only along the direction that is being tested, so a tilt of the spins away from that direction has no exchange field. Symmetry lets the spins cant when they lie along some of these directions. The projected form leaves out the energy of that canting, which can exceed the whole anisotropy, and reverse its sign.", "The finest k-mesh has 2,800 points. The directions' energies are summed on it by tetrahedra, which have no smearing but converge more slowly with the k-mesh. The density, the spin and orbital moments and the elements' shares have a Gaussian smearing of 0.1 eV. The PAW data and the cutoff, of 528 eV, are the defaults of the DFT code.", "The remaining notes are on the crystal's structure and ground state.", "Another structure of this formula, one built by analogy with a form of VMnRu₂, in space group Fm-3m, lies 31 meV per atom below the crystal.", "In its magnetic order, a distortion strains the crystal by up to 0.3% and shifts atoms by up to 0.07 Å, which is averaged out in the structure that is given."]}, "run_times": {"this_property": ["r²SCAN single point (8 atoms, 350 k-points, spin-polarised): 23 s on 8 vCPUs (Intel Xeon).", "NumPy and SciPy, dipolar sum over the spin density: 2 s on 8 vCPUs (Intel Xeon).", "r²SCAN single point with force-theorem magnetic anisotropy, continued from the converged state (8 atoms, 350 k-points, 2,800-point k-mesh for the non-self-consistent bands, spin-polarised): 11 min on 8 vCPUs (Intel Xeon).", "Together these used 89 vCPU-minutes."]}}